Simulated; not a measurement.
{"formula": "Na2MnI5", "space_group": "Cm", "property": "band gap", "method": {"name": "HSE06, without phonons or spin–orbit coupling", "program": "dft", "known_error": "We have no test on such magnets, and in our tests on 44 magnetic insulators of 3d metals HSE06 missed the measured gap by 0.7 eV on average."}, "notes": ["The least direct gap is taken within one spin.", "Spin–orbit coupling, which is left out, may narrow or close this gap.", "In our tests on 207 iodides, it took 0.2 eV off the gap in the median, and up to 0.5.", "HSE06's band edges were sought on its k-mesh, at points where the ground state's bands lie at or near their edges, and where its own levels pointed to a narrower gap. So a place that symmetry doesn't fix is usually taken from those bands, and is only rough.", "HSE06 can hold up moments and open a false gap in a compound that is really a metal, as many with one d electron or a mixed valence are.", "HSE06 with spin–orbit coupling isn't set up here for magnets.", "Coordinates of k are in the reciprocal axes of the conventional cell.", "The remaining notes are on the crystal's structure and ground state.", "r²SCAN+U+rVV10 can choose the wrong magnetic order, or give one to a crystal that really has none."], "caution": "The crystal's structure or ground state is in some doubt; see the notes after the results.", "values": {"band_gap_eV": 0.07, "gap_type": "indirect", "valence_top_at": "near k = (0, 0.13, 0)", "conduction_bottom_at": "zone-boundary point k = (0, 1, 0)", "least_direct_gap_eV": 0.39, "least_direct_gap_at": "Γ", "band_gap_with_spin_orbit_eV": null, "sizes_of_the_largest_moments_within_atomic_spheres_μB": {"Mn": 4.28, "I": 0.1}}, "structure": {"cell": {"a": 10.974, "b": 9.383, "c": 7.005, "beta": 123.87}, "sites": [["Na", "4b", 0, 0.2215, 0], ["Mn", "2a", 0.1918, 0, 0.5799], ["I", "2a", 0.2121, 0, 0.9973], ["I", "2a", 0.4868, 0, 0.7596], ["I", "2a", 0.9009, 0, 0.227], ["I", "4b", 0.1962, 0.2898, 0.525]], "relaxed_in": "r²SCAN+U+rVV10 (U = 1.7 eV on Mn)", "starting_structure": "a calculated one from the Alexandria database"}, "ground_state": {"method": "r²SCAN+U+rVV10", "program": "dft", "energy_above_hull_meV_per_atom": 124, "band_gap_eV": 0.0, "band_gap_with_spin_orbit_eV": 0.0, "magnetic_order": "ferromagnetic", "kind_of_order_is_decided_in_this_method": false}, "notes_on_the_results": {"notes": ["Both edges belong to the majority spin.", "The remaining notes are on the crystal's structure and ground state.", "The crystal's relaxation moved far from the starting structure.", "The magnetic order is undecided, since the lowest states are too close to rank with confidence.", "The crystal comes out as a metal with its U, which suits insulators: a U favours moments, and an order of charges or orbitals that would open a gap can be missed.", "Spin–orbit coupling takes the ground state's density of states at the Fermi level from 0.19 to 0.23 per eV per atom."]}, "run_times": {"this_property": ["HSE06 single point with band energies, 3 runs (8 atoms, 60 k-points, spin-polarised): from 1.9 min to 2.8 min (both of those: bands at 5 k-points) on 16 vCPUs (Intel Xeon), summing to 6.8 min.", "HSE06 single point with band energies (8 atoms, 60 k-points, bands at 7 k-points, spin-polarised): 74 s on 32 vCPUs (Intel Xeon).", "PBEsol+U single point, 2 runs (8 atoms, 2×2×2 k-mesh, spin-polarised): 3 to 4 s each on 4 vCPUs (AMD EPYC).", "PBEsol+U search for the lowest filling of the orbitals (8 atoms, 2×2×2 k-mesh, spin-polarised, light settings): 3 s on 4 vCPUs (AMD EPYC).", "Together these used 2.5 vCPU-hours."]}}